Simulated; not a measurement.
{"formula": "RbGe3NbO9", "space_group": "P-6c2", "property": "infrared spectrum", "method": {"name": "r²SCAN, from the harmonic vibrations at Γ and the Born charges", "program": "dft", "known_error": "In our tests of r²SCAN on 200 measured infrared and Raman lines of 41 crystals, half of the frequencies were within 1.6% and nine in ten within 7%, soft ones worst, but no intensity was compared with a measurement."}, "notes": ["By symmetry, the optical modes are 7A1′ + 12E″, seen in Raman spectra alone; 6A2″, seen in infrared spectra alone; 15E′, seen in both Raman and infrared spectra; and 5A1″ + 9A2′, seen in neither.", "Only a few kinds of bond are examined in naming a mode's motion, so it may also stretch others.", "The lines are at their harmonic, transverse frequencies. Stability away from Γ wasn't calculated. Intensities are areas, averaged over directions and for a mole of the formula as it's written. A relative one has the largest as 100, and is null where symmetry forbids the line. Brackets give the direction of the field that is absorbed. Only the main shares of the kinetic energy are given.", "The remaining notes are on the crystal's structure and ground state.", "In a wide-gap oxide of Ti, V, Nb, Ta, Mo or W, the gap in r²SCAN is typically 0 to 15% below the measured edge of absorption, by our tests."], "caution": "Some of these results are doubtful; see the notes after them.", "values": {"infrared_active_lines": 21, "strongest_line_cm-1": 716, "its_intensity_km_per_mol": 4123, "total_intensity_km_per_mol": 13499, "highest_polar_longitudinal_frequency_cm-1": 926, "lines": [{"frequency_cm-1": 52, "symmetry": "A2″ (∥ c)", "relative_intensity": 0, "raman_active": false, "kinetic_energy": "Rb 84%"}, {"frequency_cm-1": 52, "symmetry": "A2′", "relative_intensity": null, "raman_active": false, "kinetic_energy": "Rb 93%"}, {"frequency_cm-1": 66, "symmetry": "E″", "relative_intensity": null, "raman_active": true, "kinetic_energy": "Rb 57%, O 30%"}, {"frequency_cm-1": 70, "symmetry": "E″", "relative_intensity": null, "raman_active": true, "kinetic_energy": "O 47%, Rb 36%"}, {"frequency_cm-1": 82, "symmetry": "E′ (⊥ c)", "relative_intensity": 1, "raman_active": true, "kinetic_energy": "Rb 84%"}, {"frequency_cm-1": 111, "symmetry": "A2″ (∥ c)", "relative_intensity": 0, "raman_active": false, "kinetic_energy": "O 93%", "motion": "bends Ge₃O₉ groups"}, {"frequency_cm-1": 113, "symmetry": "E′ (⊥ c)", "relative_intensity": 0, "raman_active": true, "kinetic_energy": "Ge 66%, O 34%", "motion": "shifts Ge₃O₉ groups"}, {"frequency_cm-1": 115, "symmetry": "E″", "relative_intensity": null, "raman_active": true, "kinetic_energy": "Ge 51%, O 36%", "motion": "turns Ge₃O₉ groups"}, {"frequency_cm-1": 124, "symmetry": "E″", "relative_intensity": null, "raman_active": true, "kinetic_energy": "O 57%, Nb 38%"}, {"frequency_cm-1": 125, "symmetry": "A2′", "relative_intensity": null, "raman_active": false, "kinetic_energy": "Ge 55%, O 32%", "motion": "turns Ge₃O₉ groups"}, {"frequency_cm-1": 129, "symmetry": "A1″", "relative_intensity": null, "raman_active": false, "kinetic_energy": "O 63%, Ge 37%"}, {"frequency_cm-1": 152, "symmetry": "A1′", "relative_intensity": null, "raman_active": true, "kinetic_energy": "Ge 80%, O 20%", "motion": "turns Ge₃O₉ groups"}, {"frequency_cm-1": 163, "symmetry": "E″", "relative_intensity": null, "raman_active": true, "kinetic_energy": "O 78%", "motion": "bends Ge₃O₉ groups"}, {"frequency_cm-1": 167, "symmetry": "E′ (⊥ c)", "relative_intensity": 0, "raman_active": true, "kinetic_energy": "Ge 41%, O 35%, Nb 23%", "motion": "bends Ge₃O₉ groups"}, {"frequency_cm-1": 177, "symmetry": "E″", "relative_intensity": null, "raman_active": true, "kinetic_energy": "O 95%", "motion": "bends Ge₃O₉ groups"}, {"frequency_cm-1": 199, "symmetry": "E′ (⊥ c)", "relative_intensity": 5, "raman_active": true, "kinetic_energy": "Ge 50%, O 49%", "motion": "bends Ge₃O₉ groups"}, {"frequency_cm-1": 216, "symmetry": "A2′", "relative_intensity": null, "raman_active": false, "kinetic_energy": "O 59%, Ge 29%", "motion": "bends Ge₃O₉ groups"}, {"frequency_cm-1": 223, "symmetry": "E′ (⊥ c)", "relative_intensity": 1, "raman_active": true, "kinetic_energy": "Ge 47%, O 42%", "motion": "bends Ge₃O₉ groups"}, {"frequency_cm-1": 232, "symmetry": "A2″ (∥ c)", "relative_intensity": 34, "raman_active": false, "kinetic_energy": "O 70%, Nb 28%", "motion": "bends Ge₃O₉ groups"}, {"frequency_cm-1": 248, "symmetry": "A2′", "relative_intensity": null, "raman_active": false, "kinetic_energy": "Nb 46%, Ge 39%, O 15%"}, {"frequency_cm-1": 253, "symmetry": "A1″", "relative_intensity": null, "raman_active": false, "kinetic_energy": "O 75%, Ge 25%", "motion": "bends Ge₃O₉ groups"}, {"frequency_cm-1": 256, "symmetry": "A1′", "relative_intensity": null, "raman_active": true, "kinetic_energy": "O 65%, Ge 35%", "motion": "bends Ge₃O₉ groups"}, {"frequency_cm-1": 263, "symmetry": "E″", "relative_intensity": null, "raman_active": true, "kinetic_energy": "O 67%, Ge 28%", "motion": "bends Ge₃O₉ groups"}, {"frequency_cm-1": 266, "symmetry": "E′ (⊥ c)", "relative_intensity": 12, "raman_active": true, "kinetic_energy": "O 82%, Ge 16%", "motion": "bends Ge₃O₉ groups"}, {"frequency_cm-1": 300, "symmetry": "A2″ (∥ c)", "relative_intensity": 1, "raman_active": false, "kinetic_energy": "O 62%, Nb 29%", "motion": "bends Ge₃O₉ groups"}, {"frequency_cm-1": 318, "symmetry": "A1″", "relative_intensity": null, "raman_active": false, "kinetic_energy": "O 97%", "motion": "bends Ge₃O₉ groups"}, {"frequency_cm-1": 331, "symmetry": "E″", "relative_intensity": null, "raman_active": true, "kinetic_energy": "O 89%", "motion": "bends Ge₃O₉ groups"}, {"frequency_cm-1": 331, "symmetry": "E′ (⊥ c)", "relative_intensity": 23, "raman_active": true, "kinetic_energy": "O 75%, Nb 22%", "motion": "bends Ge₃O₉ groups"}, {"frequency_cm-1": 382, "symmetry": "E′ (⊥ c)", "relative_intensity": 2, "raman_active": true, "kinetic_energy": "O 88%", "motion": "bends Ge₃O₉ groups"}, {"frequency_cm-1": 391, "symmetry": "A2′", "relative_intensity": null, "raman_active": false, "kinetic_energy": "O 80%", "motion": "bends Ge₃O₉ groups"}, {"frequency_cm-1": 391, "symmetry": "A1′", "relative_intensity": null, "raman_active": true, "kinetic_energy": "Ge 54%, O 46%", "motion": "bends Ge₃O₉ groups"}, {"frequency_cm-1": 411, "symmetry": "E″", "relative_intensity": null, "raman_active": true, "kinetic_energy": "O 74%, Ge 26%", "motion": "bends Ge₃O₉ groups"}, {"frequency_cm-1": 421, "symmetry": "E′ (⊥ c)", "relative_intensity": 14, "raman_active": true, "kinetic_energy": "O 73%, Nb 19%", "motion": "bends Ge₃O₉ groups"}, {"frequency_cm-1": 445, "symmetry": "A2′", "relative_intensity": null, "raman_active": false, "kinetic_energy": "O 46%, Ge 30%, Nb 23%", "motion": "bends Ge₃O₉ groups"}, {"frequency_cm-1": 446, "symmetry": "E″", "relative_intensity": null, "raman_active": true, "kinetic_energy": "O 52%, Nb 25%, Ge 23%", "motion": "bends Ge₃O₉ groups"}, {"frequency_cm-1": 453, "symmetry": "A1′", "relative_intensity": null, "raman_active": true, "kinetic_energy": "O 92%", "motion": "bends Ge₃O₉ groups"}, {"frequency_cm-1": 459, "symmetry": "A2″ (∥ c)", "relative_intensity": 1, "raman_active": false, "kinetic_energy": "O 59%, Ge 24%, Nb 17%", "motion": "bends Ge₃O₉ groups"}, {"frequency_cm-1": 480, "symmetry": "A1″", "relative_intensity": null, "raman_active": false, "kinetic_energy": "O 76%, Ge 24%", "motion": "bends Ge₃O₉ groups"}, {"frequency_cm-1": 510, "symmetry": "A1′", "relative_intensity": null, "raman_active": true, "kinetic_energy": "O 91%", "motion": "stretches Ge–O symmetrically"}, {"frequency_cm-1": 512, "symmetry": "A2′", "relative_intensity": null, "raman_active": false, "kinetic_energy": "O 84%", "motion": "stretches Ge–O symmetrically"}, {"frequency_cm-1": 540, "symmetry": "E′ (⊥ c)", "relative_intensity": 1, "raman_active": true, "kinetic_energy": "O 59%, Ge 41%", "motion": "stretches Ge–O"}, {"frequency_cm-1": 545, "symmetry": "E′ (⊥ c)", "relative_intensity": 23, "raman_active": true, "kinetic_energy": "O 58%, Ge 40%", "motion": "stretches Ge–O"}, {"frequency_cm-1": 716, "symmetry": "A2″ (∥ c)", "relative_intensity": 100, "raman_active": false, "kinetic_energy": "O 85%, Ge 15%", "motion": "stretches Ge–O antisymmetrically"}, {"frequency_cm-1": 757, "symmetry": "E″", "relative_intensity": null, "raman_active": true, "kinetic_energy": "O 87%", "motion": "stretches Ge–O antisymmetrically"}, {"frequency_cm-1": 771, "symmetry": "E′ (⊥ c)", "relative_intensity": 99, "raman_active": true, "kinetic_energy": "O 89%", "motion": "stretches Ge–O"}, {"frequency_cm-1": 777, "symmetry": "E″", "relative_intensity": null, "raman_active": true, "kinetic_energy": "O 89%", "motion": "stretches Ge–O antisymmetrically"}, {"frequency_cm-1": 787, "symmetry": "E′ (⊥ c)", "relative_intensity": 5, "raman_active": true, "kinetic_energy": "O 89%", "motion": "stretches Ge–O"}, {"frequency_cm-1": 827, "symmetry": "A2′", "relative_intensity": null, "raman_active": false, "kinetic_energy": "O 90%", "motion": "stretches Ge–O antisymmetrically"}, {"frequency_cm-1": 828, "symmetry": "A1′", "relative_intensity": null, "raman_active": true, "kinetic_energy": "O 90%", "motion": "stretches Ge–O antisymmetrically"}, {"frequency_cm-1": 893, "symmetry": "A2′", "relative_intensity": null, "raman_active": false, "kinetic_energy": "O 91%", "motion": "stretches Ge–O symmetrically"}, {"frequency_cm-1": 912, "symmetry": "E′ (⊥ c)", "relative_intensity": 3, "raman_active": true, "kinetic_energy": "O 97%", "motion": "stretches Ge–O"}, {"frequency_cm-1": 914, "symmetry": "E′ (⊥ c)", "relative_intensity": 0, "raman_active": true, "kinetic_energy": "O 96%", "motion": "stretches Ge–O"}, {"frequency_cm-1": 960, "symmetry": "A1′", "relative_intensity": null, "raman_active": true, "kinetic_energy": "O 95%", "motion": "stretches Ge–O symmetrically"}, {"frequency_cm-1": 976, "symmetry": "A1″", "relative_intensity": null, "raman_active": false, "kinetic_energy": "O 89%", "motion": "stretches Ge–O antisymmetrically"}]}, "structure": {"cell": {"a": 7.072, "c": 10.218}, "sites": [["Rb", "2a", 0, 0, 0], ["Ge", "6k", 0.4539, 0.0442, 0.25], ["Nb", "2c", "1/3", "2/3", 0], ["O", "6k", 0.4031, 0.2641, 0.25], ["O", "12l", 0.1059, 0.4359, 0.1105]], "relaxed_in": "r²SCAN", "starting_structure": "a measured one from the Crystallography Open Database"}, "ground_state": {"method": "r²SCAN", "program": "dft", "energy_above_hull_meV_per_atom": 10, "magnetic_order": "none"}, "notes_on_the_results": {"notes": ["The second strongest line, at 771 cm⁻¹, is 99% as strong as the strongest, so a small error could make them change places.", "The Born charges, as means over directions and each element's atoms, are 1.28 for Rb, 3.72 for Ge, 6.62 for Nb and −2.12 for O. A line's dipole needn't follow from the mean Born charges, since their principal values run from 2.85 to 4.45 for Ge and from −4.30 to −1.11 for O."]}, "run_times": {"this_property": ["r²SCAN DFPT Γ-point phonons, permittivity and Born charges with their ground state (28 atoms, 48 k-points, further k-points of its own for the field's response): 1.8 min on 16 vCPUs (AMD EPYC)."]}}